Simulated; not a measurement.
{"formula": "Li2(OH)I", "space_group": "Pnma", "property": "band gap under pressure", "method": {"name": "r²SCAN, from cells of slightly less and more volume with the shape and atoms relaxed, at 0 K", "program": "dft", "known_error": "In our tests of r²SCAN on nine mostly stiff crystals without moments, the gap's dE/d ln V was on average 1.0 eV from the measured one and its dE/dP 7 meV per GPa, though a soft crystal's error per GPa can be many times that."}, "notes": ["The slopes leave out spin–orbit coupling, which can change them.", "The remaining notes are on the crystal's structure and ground state.", "The gap in r²SCAN is typically 20 to 30% too narrow, by our tests.", "With spin–orbit coupling a gap in r²SCAN is usually too narrow, so it needn't be nearer the real one than the gap without."], "caution": "The crystal's structure or ground state is in some doubt; see the notes after the results.", "values": {"gap_slope_with_pressure_meV_per_GPa": 189, "gap_slope_with_log_volume_eV": -3.06, "least_direct_gap_slope_with_log_volume_eV": -3.17, "hydrostatic_bulk_modulus_GPa": 16.2}, "structure": {"cell": {"a": 10.335, "b": 5.556, "c": 6.664}, "sites": [["Li", "8d", 0.1095, 0.0004, 0.061], ["O", "4c", 0.4804, 0.25, 0.4177], ["H", "4c", 0.4499, 0.25, 0.2804], ["I", "4c", 0.3258, 0.25, 0.9154]], "relaxed_in": "r²SCAN", "starting_structure": "a calculated one from the Materials Project"}, "ground_state": {"method": "r²SCAN", "program": "dft", "energy_above_hull_meV_per_atom": 0, "band_gap_eV": 4.98, "band_gap_with_spin_orbit_eV": 4.74, "magnetic_order": "none"}, "notes_on_the_results": {"notes": ["With 2% less and more volume (steps of 0.02 in ln V), and the shape and atoms relaxed, the pressure changes by +0.34 and −0.31 GPa, which is a bulk modulus of 16.2 GPa. Each 1% of volume changes a by 0.57%, b by 0.26% and c by 0.17%.", "The r²SCAN gap changes by +61 meV when squeezed and by −61 meV when stretched, so dE/d ln V is −3.06 eV and dE/dP is 188.5 meV per GPa.", "The least direct gap changes by +63 meV when squeezed and by −64 meV when stretched, so its dE/d ln V is −3.17 eV and its dE/dP is 195.4 meV per GPa.", "The remaining notes are on the crystal's structure and ground state.", "The competing phase LiI in space group P6_3mc has its ions in tetrahedra, and isn't the usual form, which is rock salt."]}, "run_times": {"this_property": ["r²SCAN relaxation in a fixed cell, 8 runs (20 atoms, 108 k-points): from 10 s (1 step) to 17 s (4 steps) on 16 vCPUs (AMD EPYC), summing to 1.8 min.", "r²SCAN single point with band energies, 3 runs (20 atoms, 24 k-points, bands at 29 k-points): 7 to 9 s each on 16 vCPUs (AMD EPYC), summing to 25 s.", "Together these used 35 vCPU-minutes."]}}